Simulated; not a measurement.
{"formula": "MgZn2O3", "space_group": "Cc", "property": "lattice thermal conductivity", "of": {"temperature_K": 300}, "method": {"name": "the phonons' Boltzmann equation with three-phonon, four-phonon and isotope scattering, and wave-like tunnelling between branches, on forces from r²SCAN", "program": "The DFT code, phono3py 4.13 and FourPhonon 1.3, with our own scripts for the force constants", "known_error": "In our test of r²SCAN near 300 K on 44 crystals that are bonded in three dimensions, it lay typically 13% above single crystals' measured values and 50% above polycrystals', and one in ten was off by a factor of 2."}, "notes": ["Mg and Zn are ordered here on sites with like surroundings, over which a real sample may mix them at random. The conductivity is the ordered model's. Scattering by disorder is left out, so the disordered alloy's may be several times lower, above all where it mixes unlike masses.", "The conductivity is a mean over directions, for the perfect lattice as it is at 0 K, whether or not that survives to this temperature.", "The force constants were fitted to the forces in 142 randomly displaced supercells, with Born charges found by perturbation theory with r²SCAN.", "The strongest bonds set the cubic forces' share, which says little of a loosely held atom.", "The carriers' medians are weighted by the heat that each mode carries, and that of the free path needn't be the product of the other two. These medians follow whichever modes still carry the heat, so more scattering can raise them.", "Branches are counted from the lowest at each wavevector.", "The phonons' mesh has 810 wavevectors, and a listed mode's share of the heat is that of all its equivalent wavevectors together. The modes nearest Γ also stand for the longer waves that the mesh misses, so their shares, and those of the lowest frequencies, depend on the mesh.", "Tunnelling between branches is in the conductivity, and is left out of the shares of the heat and of the medians.", "The grains' walls are taken to scatter every phonon. The values by axis within one grain have the bulk crystal's tunnelling.", "This cell is nearly made up of copies of a smaller one, whose branches it folds together, so tunnelling's share isn't settled. In our test, on structures that a learned potential relaxed and with its forces, practically pure MgO, Si and AlN in cells of 16 to 64 atoms got 11 to 25% less conductivity than in their own cells, and up to 22% of it counted as tunnelling, against under 1%.", "An element's sites are numbered in the order in which the structure lists them.", "Wavevectors q are in the reciprocal axes of the conventional cell. After ≡ comes the shortest equivalent one.", "The remaining notes are on the crystal's structure and ground state.", "The gap of an oxide of Zn, Cd, In or tetravalent Sn in r²SCAN is often half the real one."], "caution": "The crystal's structure or ground state is in some doubt; see the notes after the results.", "values": {"conductivity_W_per_m_K": 26, "conductivity_by_axis_W_per_m_K": {"a": 28, "b": 23, "c": 29}, "principal_conductivities_W_per_m_K": [23, 25, 30], "isotopically_pure_conductivity_W_per_m_K": 28, "conductivity_in_100_nm_grains_W_per_m_K": 12, "conductivity_by_axis_within_one_100_nm_grain_W_per_m_K": {"a": 12, "b": 11, "c": 13}, "frequency_below_which_heat_is_carried_in_100_nm_grains_cm-1": {"50%": 88, "90%": 176}, "percent_of_heat_by_the_lowest_three_branches_in_100_nm_grains": 70, "lattice_thermal_diffusivity_mm2_per_s": 9.6, "isochoric_heat_capacity_MJ_per_m3_K": 2.72, "heat_carriers": {"median_free_path_nm": 140, "median_speed_km_per_s": 3.5, "median_lifetime_ps": 35, "percent_of_heat_capacity_that_carries_half_the_heat": 1.0}, "frequency_below_which_heat_is_carried_cm-1": {"50%": 68, "90%": 122}, "percent_of_heat_by_frequency_cm-1": {"0 to 40": 16, "40 to 60": 21, "60 to 80": 25, "80 to 100": 19, "100 to 120": 8, "120 to 140": 3, "140 to 160": 2, "160 to 180": 1, "over 180": 4}, "percent_of_heat_by_branch": {"1": 28, "2": 33, "3": 23, "4": 3, "5": 2, "6": 1, "7 to 36": 8}, "modes_that_carry_the_most_heat": [{"branch": 3, "at": "q = (0, 1/5, 0)", "equivalent_wavevectors": 2, "frequency_cm-1": 44, "speed_km_per_s": 6.3, "lifetime_ps": 110, "percent_of_heat": 2.4}, {"branch": 3, "at": "q = (1/9, 1/5, 0)", "equivalent_wavevectors": 4, "frequency_cm-1": 63, "speed_km_per_s": 6.3, "lifetime_ps": 64, "percent_of_heat": 2.2}, {"branch": 2, "at": "q = (1/9, 0, −1/9)", "equivalent_wavevectors": 2, "frequency_cm-1": 31, "speed_km_per_s": 3.8, "lifetime_ps": 300, "percent_of_heat": 2.2}, {"branch": 3, "at": "q = (1/9, 0, 0)", "equivalent_wavevectors": 2, "frequency_cm-1": 51, "speed_km_per_s": 7.1, "lifetime_ps": 87, "percent_of_heat": 2.2}, {"branch": 3, "at": "q = (0, 1/5, 1/9)", "equivalent_wavevectors": 4, "frequency_cm-1": 62, "speed_km_per_s": 6.2, "lifetime_ps": 60, "percent_of_heat": 2.0}, {"branch": 2, "at": "q = (1/9, 1/5, 0)", "equivalent_wavevectors": 4, "frequency_cm-1": 37, "speed_km_per_s": 4.4, "lifetime_ps": 100, "percent_of_heat": 1.7}, {"branch": 3, "at": "q = (0, 0, 1/9)", "equivalent_wavevectors": 2, "frequency_cm-1": 52, "speed_km_per_s": 7.2, "lifetime_ps": 66, "percent_of_heat": 1.7}, {"branch": 3, "at": "q = (1/9, 1/5, −1/9)", "equivalent_wavevectors": 4, "frequency_cm-1": 75, "speed_km_per_s": 6.8, "lifetime_ps": 38, "percent_of_heat": 1.5}], "heat_capacity_weighted_anharmonic_linewidth_percent_of_frequency": 0.96, "cubic_forces_at_classical_thermal_displacements_percent_of_harmonic": 21, "four_phonon_percent_of_heat_carrying_phonons_scattering": 7, "tunnelling_percent_of_conductivity": null}, "structure": {"cell": {"a": 5.576, "b": 9.65, "c": 5.587, "beta": 109.62}, "sites": [["Mg", "4a", 0, 0.0844, 0], ["Zn", "4a", 0.0005, 0.2495, 0.5022], ["Zn", "4a", 0.0031, 0.4174, 0.0023], ["O", "4a", 0.3742, 0.0837, 0.1265], ["O", "4a", 0.377, 0.25, 0.6264], ["O", "4a", 0.3783, 0.4184, 0.1275]], "relaxed_in": "r²SCAN", "starting_structure": "a calculated one from the Alexandria database"}, "ground_state": {"method": "r²SCAN", "program": "dft", "energy_above_hull_meV_per_atom": 47, "magnetic_order": "none"}, "notes_on_the_results": {"notes": ["The direction of the lowest principal value lies along b.", "The conductivity would be 7% higher without four-phonon scattering, and unchanged in the relaxation-time approximation.", "Our own correction for the longest sound waves, which phono3py's mesh samples poorly, gives 12% of the conductivity.", "By the fitted force constants, the lowest optical mode at Γ is 100 cm⁻¹, moving the atoms mostly along b, with 77% of its kinetic energy on Zn (39% on Zn2 and 38% on Zn1) and 16% on O; and the lowest mode of the waves that double the cell, at the zone-boundary point q = (1, 0, 0) ≡ (0, 1, 0), is 70 cm⁻¹, with 79% of its kinetic energy on Zn (65% on Zn1 and 13% on Zn2) and 18% on O (12% on O2).", "A separate calculation of its harmonic spectrum, by frozen waves, found no imaginary mode at its own wavevectors.", "The remaining notes are on the crystal's structure and ground state.", "Learned potentials relaxed some other structures of this formula and put them higher, and DFT didn't calculate them, so one may still be lower."]}, "run_times": {"this_property": ["Drawing of randomly displaced supercells: 2 s on 4 vCPUs (Intel Xeon).", "r²SCAN single point, 36 runs: from 8 s (48 atoms, 12 k-points) to 16 s (60 atoms, 12 k-points) on 16 vCPUs (AMD EPYC), summing to 7.0 min.", "r²SCAN single point, 110 runs: from 7 s (36 atoms, 2×2×2 k-mesh) to 32 s (60 atoms, 6 k-points) on 4 vCPUs (AMD EPYC), summing to 36 min.", "r²SCAN DFPT permittivity and Born charges with their ground state (12 atoms, 96 k-points, further k-points of its own for the field's response): 36 s on 16 vCPUs (AMD EPYC).", "phono3py and FourPhonon, phonon Boltzmann transport with three-phonon scattering and randomly sampled four-phonon processes, after a fit of force constants to given forces (12 atoms, 810 three-phonon q-points): 9.0 min on 16 vCPUs (Intel Xeon).", "Together these used 6.8 vCPU-hours."]}}